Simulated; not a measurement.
{"formula": "Ba2V4Te3O18", "space_group": "C2/c", "property": "electronic permittivity and Born charges", "method": {"name": "HSE06 perturbation theory, with the ions held, on the structure from r²SCAN", "program": "dft", "known_error": "In our tests of HSE06 on 19 crystals without moments, the electronic permittivity was typically 2% from the measured one, and at worst 35% too low."}, "notes": ["The indices and the reflectance, at normal incidence, hold well below the gap and above the vibrations, and the polarisability is by Clausius and Mossotti's relation. A single permittivity is a mean over directions, and the single index and the reflectance follow from the mean electronic permittivity. The principal indices are listed lowest first, and the birefringence is their spread.", "Tensors have x along a and y in the plane of a and b, and a Born tensor is that of the atom at its site's listed position, with a row for each direction of the field. An element's sites are numbered in the structure's order.", "The structure's stability wasn't tested in HSE06.", "The values leave out spin–orbit coupling.", "The remaining notes are on the crystal's structure and ground state.", "In our tests on thirteen oxides of pentavalent V, the gap in r²SCAN was from 13% narrower than the measured one to 30% wider, and more often wider."], "values": {"electronic_permittivity": 3.79, "refractive_index": 1.95, "principal_refractive_indices": [1.875, 1.952, 2.013], "birefringence": 0.138, "reflectance_below_the_gap": 0.103, "electronic_polarisability_Å3_per_formula_unit": 47.5, "electronic_permittivity_tensor": [[4.05, 0, -0.02], [0, 3.52, 0], [-0.02, 0, 3.81]], "born_charges_e": [{"site": "Ba", "mean": 2.9, "tensor": [[3.07, -0.19, -0.16], [0, 2.45, 0.01], [-0.01, -0.14, 3.18]]}, {"site": "V1", "mean": 4.08, "tensor": [[3.81, 0.88, -0.76], [-0.11, 3.59, 0.02], [0.5, -0.49, 4.83]]}, {"site": "V2", "mean": 3.75, "tensor": [[4.53, -0.81, 0.3], [0.13, 3.35, -0.36], [0.08, -0.09, 3.36]]}, {"site": "Te1", "mean": 4.77, "tensor": [[4.01, 0, 1.09], [0, 4.13, 0], [1.31, 0, 6.18]]}, {"site": "Te2", "mean": 4.83, "tensor": [[6.53, 1.05, 0.1], [1.0, 4.12, -0.58], [-0.74, -1.4, 3.83]]}, {"site": "O1", "mean": -2.39, "tensor": [[-2.35, -1.87, 0.85], [-1.1, -1.92, -0.28], [0.75, 0.32, -2.91]]}, {"site": "O2", "mean": -2.08, "tensor": [[-1.07, 0.62, 0.23], [0.26, -2.41, -1.21], [0.13, -2.01, -2.75]]}, {"site": "O3", "mean": -1.81, "tensor": [[-2.69, -1.0, 0.29], [-1.2, -1.75, -0.03], [0.43, 0.08, -1.0]]}, {"site": "O4", "mean": -1.71, "tensor": [[-1.91, -0.68, -0.49], [-0.63, -1.46, -0.35], [-0.53, -0.13, -1.75]]}, {"site": "O5", "mean": -2.23, "tensor": [[-2.05, 0.17, -1.36], [-0.07, -1.2, -0.25], [-1.13, -0.07, -3.43]]}, {"site": "O6", "mean": -2.11, "tensor": [[-2.43, 1.36, -1.34], [0.79, -1.68, 0.53], [-1.22, 1.23, -2.21]]}, {"site": "O7", "mean": -1.58, "tensor": [[-1.42, 0.51, 0.59], [0.55, -1.93, -0.79], [0.42, -0.56, -1.4]]}, {"site": "O8", "mean": -2.48, "tensor": [[-4.96, -0.05, 0.99], [0.53, -1.35, -0.28], [0.79, -0.13, -1.13]]}, {"site": "O9", "mean": -1.56, "tensor": [[-1.08, -0.13, 0.21], [-0.35, -1.89, -0.96], [-0.11, -0.95, -1.7]]}]}, "structure": {"cell": {"a": 19.897, "b": 5.672, "c": 14.824, "beta": 99.09}, "sites": [["Ba", "8f", 0.1648, 0.0761, 0.2937], ["V", "8f", 0.0169, 0.1014, 0.101], ["V", "8f", 0.2264, 0.0269, 0.0881], ["Te", "4e", 0, 0.635, 0.25], ["Te", "8f", 0.1102, 0.3965, 0.9681], ["O", "8f", 0.0264, 0.1814, 0.9822], ["O", "8f", 0.0442, 0.1438, 0.6848], ["O", "8f", 0.054, 0.2205, 0.3764], ["O", "8f", 0.0793, 0.278, 0.1483], ["O", "8f", 0.0909, 0.3157, 0.843], ["O", "8f", 0.167, 0.1209, 0.9872], ["O", "8f", 0.1962, 0.1863, 0.6443], ["O", "8f", 0.1942, 0.4258, 0.4359], ["O", "8f", 0.2371, 0.252, 0.1593]], "relaxed_in": "r²SCAN", "starting_structure": "a measured one from the Crystallography Open Database"}, "ground_state": {"method": "r²SCAN", "program": "dft", "energy_above_hull_meV_per_atom": 0, "magnetic_order": "none"}, "run_times": {"this_property": ["HSE06 single point (54 atoms, 5 k-points): 46 s on 16 vCPUs (Intel Xeon).", "HSE06 DFPT permittivity and Born charges with their ground state (54 atoms, 5 k-points, further k-points of its own for the field's response): 4.1 min on 32 vCPUs (Intel Xeon).", "Together these used 2.4 vCPU-hours."]}}